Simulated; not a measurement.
{"series": "Mn adatoms on faces of Au", "what_changes": "the face", "about": "These values are gathered from the members' own records, and the series may have further members that aren't given here. A pair of members is compared in the methods that have both. The methods disagree on it if two put it in opposite orders, each by more than any stated margin, and it's otherwise too close to tell if one is within that margin. Signs are counted likewise. A percentage is null where the mean size is within the margin. Agreement between methods doesn't show that they're right.", "quantities": [{"quantity": "barrier for hopping, in the easiest direction, in eV", "methods_and_checks": ["Plane-wave PAW in the DFT code. Sites and paths were searched on a learned potential that was corrected to each member's first method, and were converged in every semilocal one, while any hybrid's values are single points. A barrier for hopping is the highest saddle on the lowest route that was found from the adatom's lowest site to a copy of it, less that site's energy. On flat faces, mostly of metals, r²SCAN+rVV10's barriers have a median error of 26% against 87 measurements, which misses our mark of 20%."], "members": [{"member": "Au(100)", "r²SCAN+rVV10": 0.747, "PBEsol": 0.884, "RPBE": 0.735}, {"member": "Au(111)", "r²SCAN+rVV10": 0.068, "PBEsol": 0.079, "RPBE": 0.052}], "agreement": {"margin": 0.02, "all methods": {"on_each_member's_sign": {"agree": 2, "disagree": 0}, "on_each_pair's_order": {"agree": 1, "disagree": 0}}, "PBEsol against r²SCAN+rVV10": {"on_each_member's_sign": {"agree": 2, "disagree": 0}, "on_each_pair's_order": {"agree": 1, "disagree": 0}, "mean_difference": 0.074, "mean_absolute_difference_as_percent_of_the_mean_size": 18.2, "mean_absolute_difference_in_changes_between_members_as_percent_of_their_mean_size": 18.6}, "RPBE against r²SCAN+rVV10": {"on_each_member's_sign": {"agree": 2, "disagree": 0}, "on_each_pair's_order": {"agree": 1, "disagree": 0}, "mean_difference": -0.014, "mean_absolute_difference_as_percent_of_the_mean_size": 3.4, "mean_absolute_difference_in_changes_between_members_as_percent_of_their_mean_size": 0.6}}}, {"quantity": "barrier for exchange with a surface atom, in eV", "methods_and_checks": ["Plane-wave PAW in the DFT code. Sites and paths were searched on a learned potential that was corrected to each member's first method, and were converged in every semilocal one, while any hybrid's values are single points. In an exchange the adatom takes a surface atom's place, and that atom becomes the adatom. On flat faces, mostly of metals, r²SCAN+rVV10's barriers have a median error of 26% against 87 measurements, which misses our mark of 20%."], "members": [{"member": "Au(100)", "r²SCAN+rVV10": 0.228, "PBEsol": 0.269, "RPBE": 0.09}, {"member": "Au(111)", "r²SCAN+rVV10": 0.617, "PBEsol": 0.739, "RPBE": 0.302}], "agreement": {"margin": 0.02, "all methods": {"on_each_member's_sign": {"agree": 2, "disagree": 0}, "on_each_pair's_order": {"agree": 1, "disagree": 0}}, "PBEsol against r²SCAN+rVV10": {"on_each_member's_sign": {"agree": 2, "disagree": 0}, "on_each_pair's_order": {"agree": 1, "disagree": 0}, "mean_difference": 0.0815, "mean_absolute_difference_as_percent_of_the_mean_size": 19.3, "mean_absolute_difference_in_changes_between_members_as_percent_of_their_mean_size": 20.8}, "RPBE against r²SCAN+rVV10": {"on_each_member's_sign": {"agree": 2, "disagree": 0}, "on_each_pair's_order": {"agree": 1, "disagree": 0}, "mean_difference": -0.227, "mean_absolute_difference_as_percent_of_the_mean_size": 53.6, "mean_absolute_difference_in_changes_between_members_as_percent_of_their_mean_size": 45.5}}}, {"quantity": "adsorption energy, in eV", "methods_and_checks": ["Plane-wave PAW in the DFT code. Sites and paths were searched on a learned potential that was corrected to each member's first method, and were converged in every semilocal one, while any hybrid's values are single points. An adsorption energy is from the clean slab and the free atom, and is negative where the atom binds. Against 26 measured adsorption energies of metal atoms, nearly all on metals, r²SCAN+rVV10's median error is 26% (0.53 eV; always guessing the measured median gives 15%), and it binds too strongly in 21. That misses our mark of 10%."], "members": [{"member": "Au(100)", "r²SCAN+rVV10": -3.431, "PBEsol": -3.66, "RPBE": -2.718}, {"member": "Au(111)", "r²SCAN+rVV10": -2.815, "PBEsol": -3.041, "RPBE": -2.164}], "agreement": {"margin": 0.02, "all methods": {"on_each_member's_sign": {"agree": 2, "disagree": 0}, "on_each_pair's_order": {"agree": 1, "disagree": 0}}, "PBEsol against r²SCAN+rVV10": {"on_each_member's_sign": {"agree": 2, "disagree": 0}, "on_each_pair's_order": {"agree": 1, "disagree": 0}, "mean_difference": -0.228, "mean_absolute_difference_as_percent_of_the_mean_size": 7.3, "mean_absolute_difference_in_changes_between_members_as_percent_of_their_mean_size": 0.5}, "RPBE against r²SCAN+rVV10": {"on_each_member's_sign": {"agree": 2, "disagree": 0}, "on_each_pair's_order": {"agree": 1, "disagree": 0}, "mean_difference": 0.682, "mean_absolute_difference_as_percent_of_the_mean_size": 21.8, "mean_absolute_difference_in_changes_between_members_as_percent_of_their_mean_size": 10.1}}}]}